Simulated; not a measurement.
{"formula": "ScInS2", "space_group": "R3m", "property": "piezoelectric response", "method": {"name": "r²SCAN, from the Berry phases and stresses of strained cells, the Born charges and the vibrations at Γ, at 0 K", "program": "dft", "known_error": "In our tests of r²SCAN on three crystals like wurtzite, d₃₃ was 2 to 20% from the measured one, and a soft crystal's coefficients, or those whose electrons' and atoms' parts largely cancel, can be much further off."}, "notes": ["The coefficients are the independent ones of one domain, in Voigt's notation, with x along a and y in the plane of a and b. e is for a held strain, and d for a free crystal."], "caution": "Some of these results are doubtful; see the notes after them.", "values": {"largest_longitudinal_e_C_per_m2": 4.18, "largest_longitudinal_d_pC_per_N": 40.0, "largest_shear_d_pC_per_N": 42.6, "size_of_hydrostatic_d_pC_per_N": 59.9, "largest_longitudinal_g_mV_m_per_N": 43.5, "largest_thickness_coupling_k2_percent": 13.3, "largest_shear_thickness_coupling_k2_percent": null, "largest_clamped_film_e31f_C_per_m2": 1.13, "largest_harvesting_figure_GPa": 1.4, "e_C_per_m2": {"e15": 0.64, "e22": -0.41, "e31": 1.95, "e33": 4.18}, "d_pC_per_N": {"d15": 40.1, "d22": -7.3, "d31": 9.9, "d33": 40.0}, "elastic_constants_GPa": {"C11": 90.5, "C12": 26.3, "C13": 19.6, "C33": 94.8, "C44": 16.6, "C14": -1.5}}, "structure": {"cell": {"a": 3.733, "c": 22.582}, "sites": [["Sc", "3a", 0, 0, 0], ["In", "3a", 0, 0, 0.1703], ["S", "3a", 0, 0, 0.396], ["S", "3a", 0, 0, 0.6016]], "relaxed_in": "r²SCAN", "starting_structure": "a calculated one from the Alexandria database"}, "ground_state": {"method": "r²SCAN", "program": "dft", "energy_above_hull_meV_per_atom": 57, "magnetic_order": "none"}, "notes_on_the_results": {"notes": ["The longitudinal e is largest in size along c, at +4.18 C/m². Of that, +0.04 comes from the electrons with the atoms held, and +4.14 from the atoms' shifts, which follow the vibration at 50 cm⁻¹ (49% S and 45% In, by kinetic energy).", "A plate's most nearly longitudinal thickness vibration has a coupling k² of up to 13.3%, with the plate's normal along (x, y, z) = (0.00, −0.48, 0.88). Along it, the static permittivity with the cell held is 116, and the stiffness against stretching is 79 GPa. A shear thickness vibration's k² is too unsure to count as a result, since a small error in the forces would change it by more than a quarter.", "In a film that its substrate holds in the plane, the transverse coefficient e₃₁,f, which is the charge on its faces for a stretch in the plane, is up to 1.13 C/m² in size, with the film's normal along (x, y, z) = (0.00, 0.22, 0.98). With that normal, e₃₁,f is +1.13 C/m² for a stretch along (x, y, z) = (1.00, 0.00, 0.00), against +0.81 for one across that. Of the +1.13, +0.08 comes from the electrons with the atoms held, and +1.05 from the atoms' shifts, which follow the vibration at 50 cm⁻¹ (49% S and 45% In, by kinetic energy). The harvesting figure e₃₁,f²/ε is up to 1.4 GPa, with the normal along (x, y, z) = (0.00, 0.93, 0.37), where e₃₁,f is 0.87 C/m² in size and the film's relative permittivity is 61.7.", "In size, the largest longitudinal d is 40.0 pC/N, along c. The largest voltage coefficient g of a plate with electrodes on its faces, which is d over the free crystal's permittivity, both along its normal, is 43.5 mV m/N, along (x, y, z) = (0.00, −0.91, 0.42). The largest shear coefficient of any cut is 42.6 pC/N in size, with the field along a, and the shear in a plane that contains the field. The hydrostatic coefficient, which is the polarisation that an equal pressure on all sides gives, is 59.9 pC/N in size. For a field along the polar axis, in whichever sense gives the larger result, the least of the three principal strain coefficients is 9.9 pC/N, so the crystal swells in every direction.", "Those oversensitive figures came out as follows: the shear k² 7.2%.", "The remaining notes are on the crystal's structure and ground state.", "Another structure of this formula, one built by analogy with a form of TlScS₂, in space group P6_3/mmc, lies 15 meV per atom below the crystal.", "At its size, the gap in r²SCAN is typically 20 to 40% too narrow, by our tests, and can be under half the real one."]}, "run_times": {"this_property": ["r²SCAN DFPT Γ-point phonons, permittivity and Born charges with their ground state (4 atoms, 196 k-points, 784-point k-mesh for the density and further k-points of its own for the field's response): 76 s on 4 vCPUs (AMD EPYC).", "r²SCAN DFPT Γ-point phonons with their ground state (4 atoms, 722 k-points): 14 s on 16 vCPUs (AMD EPYC).", "r²SCAN single point with Berry-phase polarisation, 5 runs (4 atoms, 9×9×9 k-mesh): 18 to 45 s each on 4 vCPUs (AMD EPYC), summing to 2.8 min.", "Together these used 20 vCPU-minutes."]}}